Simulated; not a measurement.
{"formula": "NaTlO", "space_group": "Pmmn", "property": "spin–orbit splittings at the band edges", "method": {"name": "r²SCAN with spin–orbit coupling", "program": "dft", "known_error": "In our tests on 11 semiconductors with no atom heavier than tellurium, r²SCAN's split-off energies were typically 5% under the measured ones (in Carrier and Wei, arXiv:cond-mat/0403409), while its gaps are usually too narrow, and its spin splittings have had only one test against measurement (Sakano et al., arXiv:1205.3005)."}, "notes": ["The bands, and so the gap, were made self-consistent with spin–orbit coupling, with no atom moved.", "The crystal has an inversion, which with time reversal keeps every level twofold, so no band's spins are split.", "Coordinates of k are in the reciprocal axes of the conventional cell."], "caution": "The crystal's structure or ground state is in some doubt; see the notes after the results.", "values": {"r²SCAN_gap_without_the_coupling_eV": 0.74, "r²SCAN_gap_with_the_coupling_eV": 0.71, "valence_top_at": "near k = (0.12, 0, 0)", "conduction_bottom_at": "near k = (0, 0.27, 0.5)", "valence_spin_splitting_meV": 0, "valence_spin_splitting_coefficient_α_eV_Å": 0, "conduction_spin_splitting_meV": 0, "conduction_spin_splitting_coefficient_α_eV_Å": 0}, "structure": {"origin_choice": 2, "cell": {"a": 3.442, "b": 4.519, "c": 7.488}, "sites": [["Na", "2a", 0.25, 0.25, 0.0671], ["Tl", "2a", 0.25, 0.25, 0.6394], ["O", "2b", 0.25, 0.75, 0.1445]], "relaxed_in": "r²SCAN+rVV10", "starting_structure": "a calculated one from the Open Quantum Materials Database"}, "ground_state": {"method": "r²SCAN+rVV10", "program": "dft", "energy_above_hull_meV_per_atom": 28, "magnetic_order": "none"}, "notes_on_the_results": {"notes": ["Without the coupling, neither edge is a threefold level that lies clear of the other bands, so no split-off energy is given.", "The remaining notes are on the crystal's structure and ground state.", "The crystal lies 28 meV per atom above another structure of this formula, one built by analogy with a form of KTlO, in space group C2/m.", "At its size, the gap in r²SCAN+rVV10 is typically 20 to 40% too narrow, by our tests, and can be under half the real one."]}, "run_times": {"this_property": ["r²SCAN single point, 2 runs (6 atoms): 6 s (105 k-points) and 8 s (336 k-points) on 4 vCPUs (Intel Xeon).", "r²SCAN single point with band energies, 4 runs (6 atoms, 180 k-points): from 7 s (bands at 36 k-points) to 18 s (bands at 194 k-points) on 4 vCPUs (Intel Xeon), summing to 49 s.", "r²SCAN+SOC single point with band energies (6 atoms, 120 k-points, with a search for the band edges over many further k-points): 6 s on 16 vCPUs (Intel Xeon).", "Together these used 5.8 vCPU-minutes."]}}